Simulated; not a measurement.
{"formula": "Zr4AsN2S", "space_group": "P-6m2", "property": "orbital make-up of the electronic states", "method": {"name": "r²SCAN, with Löwdin's projections of the states", "program": "our DFT code", "known_error": "In our tests on 61 crystals, our DFT code and VASP agreed within 0.05 eV on a centre and 1 point on a share nine times in ten, but another choice of orbitals often changes a share by 10 to 60% of itself, and typically moves a centre by 0.1 eV, or by 0.3 for an early metal's d and 0.7 for a metal's p."}, "notes": ["Our DFT code projects the states on free atoms' orbitals, made orthogonal by Löwdin's method, and our own script averages over energy, so counts and shares are approximate.", "A shell's centre is the mean energy of the middle 80% of its filled states, over all its element's atoms, and its marks are the means around their 10% and 90% points. Its count includes its share of the bonds, so a formally empty shell has one too.", "What a shell has below the lowest energy that is counted, as in the 2s bands of N, O and F, is left out, so its count can be short.", "Energies are from the Fermi level, and states are counted down to −12 eV, or −17 for As 4s. A shell may have gaps between its marks, so its centre is a mean and needn't be a level. Weight in a distant band can pull a mark far out, and the centre too.", "Densities of states are of both spins, and are converged to about 5%, except beside narrow peaks and in dips. Those at the Fermi level are averaged over about 0.1 eV, so beside a steep edge they take in its tail.", "The rest of the states lies in shells that aren't named, such as most elements' outer s, or in no orbital, as between the atoms. Most metals' empty p shells aren't projected on, so their neighbours' counts and shares take in part of that weight."], "values": {"filled_shells": {"Zr 4d": {"electrons_per_atom": 2.8, "centre_eV": -3.49, "lower_mark_eV": -6.5, "upper_mark_eV": -0.6}, "As 4s": {"electrons_per_atom": 1.5, "centre_eV": -11.54, "lower_mark_eV": -12.4, "upper_mark_eV": -9.5}, "As 4p": {"electrons_per_atom": 3.7, "centre_eV": -3.42, "lower_mark_eV": -5.5, "upper_mark_eV": -1.3}, "N 2p": {"electrons_per_atom": 4.1, "centre_eV": -5.44, "lower_mark_eV": -6.5, "upper_mark_eV": -4.3}, "S 3p": {"electrons_per_atom": 4.6, "centre_eV": -5.62, "lower_mark_eV": -7.2, "upper_mark_eV": -3.9}}, "states_at_the_fermi_level_per_eV_per_atom": 0.42, "mean_states_per_eV_per_atom_in_ranges_from_the_fermi_level": {"−1.5 to 0 eV": 0.35, "−0.3 to 0 eV": 0.33, "0 to 0.3 eV": 0.41, "0 to 1.5 eV": 0.51}, "shares_at_the_fermi_level_percent": {"Zr 4d": 83, "As 4p": 5, "N 2p": 5, "S 3p": 3, "the rest": 4}, "states_at_the_fermi_level_per_eV_per_atom_of_its_element": {"Zr 4d": 0.7, "As 4s": 0.01, "As 4p": 0.18, "N 2p": 0.077, "S 3p": 0.086}}, "structure": {"cell": {"a": 3.43, "c": 12.097}, "sites": [["Zr", "2g", 0, 0, 0.3508], ["Zr", "2h", "1/3", "2/3", 0.1558], ["As", "1a", 0, 0, 0], ["N", "2i", "2/3", "1/3", 0.2538], ["S", "1d", "1/3", "2/3", 0.5]], "relaxed_in": "r²SCAN", "starting_structure": "a calculated one from the Open Quantum Materials Database"}, "ground_state": {"method": "r²SCAN", "program": "our DFT code", "energy_above_hull_meV_per_atom": 98, "magnetic_order": "none"}, "notes_on_the_results": {"notes": ["Within 1.5 eV of the Fermi level the density of states, per eV and atom and averaged over about 0.1 eV, is highest (0.82) at +1.35 eV. Within 1.5 eV of the Fermi level it is lowest (0.15) at −0.45 eV."]}, "run_times": {"this_property": ["Our DFT code, r²SCAN single point with density of states (8 atoms, 432 k-points, 2,904-point k-mesh for the density of states): 35 s on 4 vCPUs (AMD EPYC)."]}}